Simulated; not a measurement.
{"formula": "In2Sn2Se5", "space_group": "C2/m", "property": "effective masses", "method": {"name": "r²SCAN+rVV10 without spin–orbit coupling or phonons, as the bare bands' conductivity masses, averaged over each edge's carriers at 300 K", "program": "The DFT code and BoltzTraP2 26.3.1", "known_error": "Our tests don't cover masses that fail their checks, or that are from a gap under 0.1 eV."}, "notes": ["Carrier masses, by BoltzTraP2 on the DFT code's bands in r²SCAN+rVV10 without spin–orbit coupling, whose gap is 0.09 eV. They are averaged over the carriers in all of a band edge's valleys at 300 K, with one relaxation time. The figures in these notes are only a guide, and aren't given as values."], "caution": "Some of these results are doubtful; see the notes after them.", "structure": {"cell": {"a": 18.473, "b": 4.16, "c": 6.776, "beta": 95.72}, "sites": [["In", "4i", 0.1352, 0, 0.8909], ["Sn", "4i", 0.4403, 0, 0.6651], ["Se", "2a", 0, 0, 0], ["Se", "4i", 0.1454, 0, 0.5214], ["Se", "4i", 0.3218, 0, 0.8949]], "relaxed_in": "r²SCAN+rVV10", "starting_structure": "a calculated one from the Alexandria database"}, "values": {"electron_mass_mₑ": null, "hole_mass_mₑ": null}, "ground_state": {"method": "r²SCAN+rVV10", "program": "dft", "energy_above_hull_meV_per_atom": 63, "magnetic_order": "none"}, "notes_on_the_results": {"notes": ["Electrons, whose edge lies at Γ: 0.059 mₑ at 2° from [10−1], 0.22 along b and 0.31 at 21° from the normal to the ab plane, with a harmonic mean of 0.12. Within the layers the mass runs from 0.16 mₑ along c to 0.22 along b, with a harmonic mean of 0.19. Their density-of-states mass, with all bands and valleys, is 0.14 mₑ. At the edge's own wavevector, the next band lies 0.46 eV higher. Among the states within 0.1 eV of the edge, that vertical distance falls to about 0.36 eV.", "Holes, whose edge lies at Γ: 0.067 mₑ at 5° from [10−1], 0.29 at 24° from the normal to the ab plane and 0.90 along b, with a harmonic mean of 0.15. Within the layers the mass runs from 0.16 mₑ along c to 0.90 along b, with a harmonic mean of 0.27. Their density-of-states mass, with all bands and valleys, is 0.26 mₑ. At the edge's own wavevector, the next band lies 1.68 eV lower. Among the states within 0.1 eV of the edge, that vertical distance falls to about 1.36 eV.", "With a gap under 0.1 eV the masses are unsure, since a slight error in the levels could close it, or change a light mass greatly.", "The remaining notes are on the crystal's structure and ground state.", "In r²SCAN+rVV10, a gap as narrow as this crystal's is often half the real one, or less."]}, "run_times": {"this_property": ["r²SCAN+rVV10 single point with band energies, 6 runs (9 atoms, 200 k-points): from 13 s (bands at 58 k-points) to 23 s (bands at 264 k-points) on 16 vCPUs (AMD EPYC), summing to 1.8 min.", "BoltzTraP2, band interpolation and Boltzmann transport (9 atoms, 3 bands, 710 irreducible k-points): 35 s on 4 vCPUs (AMD EPYC).", "Together these used 31 vCPU-minutes."]}}